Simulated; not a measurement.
{"material": "amorphous SiO₂/largely crystalline HfO₂ with an oxide layer of 50% Al and 50% Zr", "family": "dipole layers between amorphous silica and largely crystalline hafnia", "design": {"dopant": "Al", "codopant": "Zr", "share": 50}, "added_cations_1e14_per_cm2": {"Al": 3.63, "Zr": 3.63}, "method": "Learned potentials made this structure. NEP89 quenched the two films, and PET-MAD relaxed them, and then, with every mass set to 25 u, melted the middle of the stack at 5000 K, held it at 3200 K for 4.5 ps, cooled it to 1400 K in 9 ps and then to 100 K, and relaxed it. r²SCAN at 500 eV (PAW, Γ point, dipole correction) then relaxed it for up to 12 steps, towards 0.12 eV/Å. Atoms tagged 0 stayed where the potentials put them, and those tagged 2 moved as one body. The undoped stacks' and crystalline oxides' values were calculated beforehand in the DFT code, with the same PAW files. A threshold shift is the vacuum step of a blank, which is the same stack with a layer of HfO₂, less this stack's.", "check_against_measurements": "This method missed its check: for six elements, differences between mean shifts were 0.32 V off, where 0.25 was allowed and predicting no change gives 0.44. That supports a large change's direction, and not its size. The other quantities are unchecked. Measured with Al alone, in other stacks: +40 mV for each 10¹⁴/cm² (Suarez-Segovia et al., IEEE Electron Device Letters), and +0.12 V for 0.56 nm of its oxide (Zheng et al., IEEE Transactions on Electron Devices, 2022). No measured shift was compared for Zr.", "limits": "There is no silicon channel, gate metal or fixed charge, and the layer was put at the interface by hand. The potentials have no explicit long-range electrostatics. PET-MAD's energies favour large dipoles more than r²SCAN's do, so it probably exaggerates differences between layers. The slab's free faces can set its gap. The melt's height is fixed by an assumed volume for each oxide, which the added thickness mostly repeats.", "note": "This is one small glass. Its step scatters from glass to glass by 0.6 to 1.2 V, depending on the layer, so only the mean of many is a prediction. A state's shares are as the DFT code divides it among the atoms, and another division would give other shares.", "zero_of_the_shifts": "The blank only adds HfO₂ to HfO₂, which should shift nothing, yet its vacuum step lies 0.26 ± 0.05 V from that of the stack with no layer, for an unknown cause. So the zero of these shifts is unsure by about that much, and those from the blank were mostly more negative than the measured ones.", "threshold_shift_of_all_cells_V": {"mean": 0.092, "standard_error": 0.076, "cells": 128, "mean_from_the_stack_with_no_layer": 0.357}, "r2SCAN": {"vacuum_step_hafnia_less_silica_eV": 0.01, "slab_gap_eV": 2.539, "highest_filled_state_shares": {"Si": 0.0, "O": 0.95, "Hf": 0.03, "Al": 0.01, "Zr": 0.02}, "lowest_empty_state_shares": {"Si": 0.49, "O": 0.51, "Hf": 0.0, "Al": 0.0, "Zr": 0.0}, "threshold_shift_V": -1.636, "largest_force_left_eV_per_angstrom": 0.098, "dopants": {"Al": {"effective_coordination_number": 4.31, "oxygen_bond_angstrom": 1.821, "share_of_its_oxygens_on_Si": 0.19, "share_of_its_oxygens_on_Hf": 0.69}, "Zr": {"effective_coordination_number": 5.05, "oxygen_bond_angstrom": 2.055, "share_of_its_oxygens_on_Si": 0.4, "share_of_its_oxygens_on_Hf": 0.5}}, "Si_O_Si_bridges": 42, "oxygens_on_one_Si": 12, "O_O_bonds": 0}, "structure_from_the_learned_potentials": {"cell_angstrom": [10.5, 10.5, 29.0], "elements": "Si Si O O Si O O Si O Si Si Si O O O O Si Si O O O O Si O O O O O Si O Si O O O O O Si O Si O Si O O O O O O O O O Si O Si Si Si Si O Si O O O O O Si Si O O O O O O Si O O O O O O Hf O O O O O Hf O O Hf O Hf O O Hf O O O Hf Hf O Hf Hf O O Hf O O O O Hf Hf O Hf Hf Hf O O O O Hf O O O O O O O Hf O Hf Hf O O Hf O O O O Hf Hf Hf O Hf O O O O Al Zr O O Zr O O O O O O O Al O Al Al Zr O Zr O", "tags": "1001111011100101110100101010010110101001110001111110100011100001001110101122122121122222211111211212222112122221212111122211111121222121212111221111111111111111111111", "positions_angstrom": [[8.217, 2.398, 11.371], [10.06, 7.42, 6.388], [2.42, 7.739, 7.526], [3.664, 8.18, 9.866], [2.072, 0.442, 14.89], [0.547, 3.462, 9.46], [5.638, 4.675, 12.383], [6.4, 3.985, 6.934], [5.889, 0.343, 10.894], [3.554, 2.741, 13.443], [7.251, 0.51, 13.602], [7.18, 6.887, 6.081], [9.618, 8.591, 7.439], [3.997, 1.868, 12.145], [2.889, 2.609, 8.45], [1.137, 10.059, 10.676], [10.256, 4.31, 10.61], [7.474, 4.72, 9.696], [6.654, 5.325, 5.991], [9.01, 5.173, 9.985], [2.307, 5.9, 5.73], [6.117, 7.909, 5.351], [5.003, 5.249, 11.046], [0.992, 3.598, 6.924], [4.207, 4.204, 10.071], [8.722, 7.001, 5.522], [10.257, 8.613, 12.516], [6.251, 1.048, 8.498], [8.091, 9.01, 7.804], [2.761, 3.995, 12.85], [3.432, 8.661, 8.376], [3.684, 9.854, 11.748], [1.418, 10.388, 13.449], [0.709, 1.144, 8.371], [7.204, 3.414, 10.625], [4.889, 4.062, 7.503], [9.576, 7.683, 13.718], [2.571, 5.163, 8.204], [4.986, 8.916, 5.976], [2.241, 8.024, 12.202], [1.531, 0.092, 9.255], [3.388, 10.071, 15.186], [0.806, 8.001, 5.483], [0.138, 6.085, 7.148], [6.625, 2.439, 6.353], [9.121, 8.498, 15.042], [8.331, 1.155, 10.33], [8.22, 6.916, 13.204], [9.638, 3.14, 11.57], [6.27, 5.76, 10.096], [3.832, 8.164, 11.511], [2.778, 10.134, 8.369], [1.18, 9.316, 12.291], [1.266, 2.675, 8.259], [3.678, 4.028, 8.57], [6.469, 0.862, 6.873], [3.772, 6.31, 11.494], [4.802, 0.461, 12.094], [7.618, 1.896, 12.776], [7.447, 4.266, 8.133], [7.717, 10.283, 6.817], [4.834, 8.659, 7.582], [3.55, 8.438, 5.289], [7.025, 0.366, 9.771], [1.484, 5.181, 6.979], [7.299, 7.582, 7.567], [0.744, 5.289, 11.384], [7.696, 9.456, 9.299], [7.916, 0.662, 15.042], [5.354, 0.035, 5.948], [5.249, 8.031, 12.294], [2.321, 7.546, 5.911], [1.077, 7.75, 16.223], [5.621, 6.438, 18.754], [3.648, 4.392, 23.66], [6.094, 7.887, 23.708], [7.714, 0.883, 19.881], [6.413, 6.135, 21.896], [7.53, 0.887, 22.175], [4.975, 4.332, 19.918], [3.692, 6.132, 21.699], [2.659, 5.836, 14.84], [0.329, 9.388, 18.516], [8.947, 9.634, 21.699], [7.531, 4.386, 22.182], [8.901, 7.887, 23.656], [3.647, 0.888, 23.651], [2.282, 7.884, 22.177], [6.088, 0.882, 23.7], [1.083, 4.678, 18.516], [5.613, 0.807, 16.784], [2.522, 0.888, 20.007], [9.033, 9.753, 19.418], [3.178, 2.199, 17.762], [8.895, 0.889, 23.652], [8.171, 7.939, 19.996], [1.694, 7.963, 17.989], [10.195, 6.134, 23.284], [0.198, 6.64, 18.822], [2.282, 4.386, 22.182], [4.947, 9.633, 23.279], [6.412, 2.637, 21.893], [1.167, 9.635, 21.897], [4.767, 2.611, 16.508], [7.608, 9.579, 12.953], [6.092, 4.382, 23.711], [10.15, 4.431, 19.889], [8.941, 2.64, 21.699], [4.944, 6.133, 23.287], [2.278, 0.887, 22.18], [3.692, 2.643, 21.701], [8.912, 6.108, 19.547], [7.533, 7.884, 22.181], [4.023, 2.583, 19.619], [1.163, 6.134, 21.89], [5.1, 0.912, 19.947], [2.911, 7.909, 19.973], [5.506, 9.468, 18.497], [9.268, 2.605, 19.54], [8.899, 4.392, 23.657], [3.695, 9.632, 21.695], [1.162, 2.635, 21.89], [5.753, 2.623, 18.36], [8.074, 10.025, 17.672], [2.475, 4.292, 20.001], [10.282, 0.899, 19.693], [1.326, 0.84, 18.195], [8.42, 2.703, 17.77], [10.194, 9.634, 23.286], [3.906, 6.019, 19.579], [0.844, 7.883, 23.707], [0.838, 0.887, 23.709], [4.944, 2.635, 23.286], [7.649, 4.426, 20.005], [0.842, 4.383, 23.707], [8.193, 5.519, 17.677], [3.651, 7.886, 23.65], [3.928, 9.788, 19.659], [10.193, 2.636, 23.284], [6.618, 7.967, 13.692], [0.538, 2.738, 18.222], [6.349, 4.629, 18.317], [6.418, 9.634, 21.888], [8.941, 6.137, 21.699], [2.863, 9.769, 17.932], [4.829, 3.114, 14.432], [8.08, 9.652, 15.942], [6.494, 4.475, 14.211], [6.657, 3.808, 16.204], [2.538, 6.028, 18.075], [4.711, 9.388, 16.525], [5.589, 0.427, 13.518], [6.464, 8.856, 15.522], [0.288, 4.908, 16.483], [5.626, 6.222, 14.773], [4.482, 4.646, 16.966], [1.106, 0.605, 16.163], [2.611, 1.959, 14.512], [6.379, 0.704, 18.528], [8.438, 4.327, 14.457], [1.041, 6.201, 15.53], [4.147, 6.045, 15.9], [2.067, 5.805, 12.75], [3.938, 7.588, 16.668], [8.834, 4.05, 16.381], [0.281, 6.529, 13.935]]}, "structure_after_r2SCAN": {"cell_angstrom": [10.5, 10.5, 29.0], "elements": "Si Si O O Si O O Si O Si Si Si O O O O Si Si O O O O Si O O O O O Si O Si O O O O O Si O Si O Si O O O O O O O O O Si O Si Si Si Si O Si O O O O O Si Si O O O O O O Si O O O O O O Hf O O O O O Hf O O Hf O Hf O O Hf O O O Hf Hf O Hf Hf O O Hf O O O O Hf Hf O Hf Hf Hf O O O O Hf O O O O O O O Hf O Hf Hf O O Hf O O O O Hf Hf Hf O Hf O O O O Al Zr O O Zr O O O O O O O Al O Al Al Zr O Zr O", "tags": "1001111011100101110100101010010110101001110001111110100011100001001110101122122121122222211111211212222112122221212111122211111121222121212111221111111111111111111111", "positions_angstrom": [[8.268, 2.437, 11.316], [10.06, 7.42, 6.388], [2.42, 7.739, 7.526], [3.69, 8.198, 9.854], [2.075, 0.507, 14.741], [0.534, 3.484, 9.424], [5.67, 4.701, 12.292], [6.4, 3.985, 6.934], [5.941, 0.35, 10.873], [3.571, 2.785, 13.308], [7.329, 0.492, 13.492], [7.18, 6.887, 6.081], [9.618, 8.591, 7.439], [4.047, 1.88, 12.05], [2.889, 2.609, 8.45], [1.13, 10.02, 10.638], [10.26, 4.373, 10.555], [7.48, 4.757, 9.677], [6.654, 5.325, 5.991], [9.011, 5.228, 9.933], [2.307, 5.9, 5.73], [6.117, 7.909, 5.351], [5.013, 5.287, 10.987], [0.992, 3.598, 6.924], [4.217, 4.213, 10.053], [8.722, 7.001, 5.522], [10.282, 8.556, 12.426], [6.251, 1.048, 8.498], [8.091, 9.01, 7.804], [2.774, 4.01, 12.663], [3.432, 8.661, 8.376], [3.737, 9.877, 11.717], [1.377, 10.431, 13.34], [0.709, 1.144, 8.371], [7.234, 3.451, 10.601], [4.889, 4.062, 7.503], [9.602, 7.573, 13.572], [2.571, 5.163, 8.204], [4.986, 8.916, 5.976], [2.285, 8.05, 12.177], [1.529, 0.084, 9.24], [3.413, 10.163, 14.994], [0.806, 8.001, 5.483], [0.138, 6.085, 7.148], [6.625, 2.439, 6.353], [9.055, 8.351, 14.888], [8.377, 1.207, 10.254], [8.266, 6.836, 12.987], [9.665, 3.211, 11.533], [6.264, 5.797, 10.02], [3.87, 8.199, 11.5], [2.778, 10.134, 8.369], [1.18, 9.302, 12.24], [1.266, 2.675, 8.259], [3.678, 4.028, 8.57], [6.469, 0.862, 6.873], [3.801, 6.348, 11.427], [4.854, 0.481, 12.064], [7.669, 1.907, 12.702], [7.447, 4.266, 8.133], [7.717, 10.283, 6.817], [4.834, 8.659, 7.582], [3.55, 8.438, 5.289], [7.067, 0.384, 9.759], [1.484, 5.181, 6.979], [7.299, 7.582, 7.567], [0.773, 5.385, 11.239], [7.721, 9.466, 9.294], [8.078, 0.605, 14.891], [5.354, 0.035, 5.948], [5.274, 8.038, 12.285], [2.321, 7.546, 5.911], [1.138, 7.795, 16.023], [5.687, 6.473, 18.528], [3.716, 4.424, 23.443], [6.162, 7.918, 23.491], [7.782, 0.914, 19.677], [6.481, 6.166, 21.679], [7.598, 0.919, 21.959], [5.061, 4.373, 19.713], [3.76, 6.163, 21.482], [2.731, 5.843, 14.686], [0.396, 9.426, 18.34], [9.015, 9.666, 21.482], [7.599, 4.418, 21.965], [8.969, 7.919, 23.44], [3.715, 0.919, 23.434], [2.35, 7.916, 21.96], [6.156, 0.914, 23.484], [1.157, 4.704, 18.326], [5.705, 0.845, 16.578], [2.599, 0.924, 19.798], [9.108, 9.783, 19.243], [3.237, 2.225, 17.562], [8.963, 0.921, 23.435], [8.248, 7.964, 19.778], [1.74, 8.001, 17.803], [10.263, 6.166, 23.068], [0.274, 6.674, 18.617], [2.35, 4.418, 21.965], [5.015, 9.664, 23.062], [6.48, 2.669, 21.676], [1.235, 9.667, 21.681], [4.818, 2.624, 16.332], [7.643, 9.581, 12.786], [6.16, 4.414, 23.494], [10.226, 4.472, 19.693], [9.009, 2.672, 21.482], [5.012, 6.165, 23.07], [2.346, 0.918, 21.963], [3.76, 2.674, 21.484], [8.989, 6.137, 19.337], [7.601, 7.916, 21.964], [4.105, 2.623, 19.424], [1.231, 6.166, 21.673], [5.175, 0.943, 19.728], [2.987, 7.938, 19.734], [5.561, 9.492, 18.283], [9.336, 2.648, 19.347], [8.967, 4.424, 23.44], [3.763, 9.664, 21.478], [1.23, 2.667, 21.673], [5.82, 2.658, 18.16], [8.131, 10.035, 17.508], [2.562, 4.322, 19.78], [10.35, 0.939, 19.513], [1.379, 0.881, 18.029], [8.488, 2.709, 17.574], [10.262, 9.666, 23.07], [3.978, 6.043, 19.357], [0.912, 7.914, 23.49], [0.906, 0.918, 23.492], [5.012, 2.667, 23.069], [7.732, 4.449, 19.784], [0.91, 4.414, 23.49], [8.283, 5.532, 17.467], [3.719, 7.917, 23.433], [3.992, 9.824, 19.451], [10.261, 2.667, 23.067], [6.727, 7.94, 13.592], [0.602, 2.775, 18.033], [6.425, 4.662, 18.111], [6.486, 9.665, 21.671], [9.009, 6.169, 21.482], [2.926, 9.807, 17.718], [4.841, 3.165, 14.285], [8.13, 9.608, 15.805], [6.593, 4.47, 14.073], [6.744, 3.816, 16.018], [2.607, 6.062, 17.833], [4.738, 9.447, 16.332], [5.665, 0.47, 13.472], [6.507, 8.883, 15.367], [0.375, 4.914, 16.314], [5.74, 6.222, 14.644], [4.562, 4.665, 16.792], [1.102, 0.639, 16.005], [2.587, 2.027, 14.353], [6.454, 0.719, 18.326], [8.541, 4.307, 14.271], [1.128, 6.218, 15.402], [4.237, 6.058, 15.727], [2.096, 5.824, 12.639], [4.022, 7.633, 16.405], [8.937, 4.048, 16.199], [0.32, 6.461, 13.818]]}, "run_times": ["melt and quench of 2 cells with the learned potential PET-MAD, 64 runs (166 atoms): 2,160 to 4,729 s each on 4 vCPUs (Intel Xeon).", "r²SCAN relaxation, 128 runs (166 atoms): 83 to 837 s each on 16 vCPUs (AMD EPYC, Intel Xeon).", "HSE06 single point, 4 runs (166 atoms): 379 to 714 s each on 16 vCPUs (AMD EPYC, Intel Xeon)."]}